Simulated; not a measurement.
{"formula": "ZrNi4Si2", "space_group": "P4_2/mnm", "property": "Bader charges", "method": {"name": "r²SCAN, with Bader's analysis of the density", "program": "our DFT code", "known_error": "In our tests on over 100 crystals, our DFT code's and VASP's mean charges of an element differed by 0.01 e in the median, and by about 0.3 e at most, in perchlorates, where our DFT code's match a calculation with all the electrons."}, "notes": ["A Bader charge is not an oxidation state: in a salt it's usually smaller, and in an alloy it also counts how the atoms share the space.", "Our own script averages the atoms' charges, and gives any maximum of the density on a bond between two like atoms of a non-metal or metalloid to those atoms.", "Electrons between the atoms, as in an electride, count as an atom's unless the density has a maximum there."], "structure": {"cell": {"a": 6.92, "c": 3.645}, "sites": [["Zr", "2a", 0, 0, 0], ["Ni", "8i", 0.1578, 0.5886, 0], ["Si", "4f", 0.2806, 0.2806, 0]], "relaxed_in": "r²SCAN", "starting_structure": "a calculated one from the Alexandria database"}, "values": {"mean_charges_e": {"Zr": 1.68, "Ni": -0.39, "Si": -0.07}, "mean_basin_volumes_Å3": {"Zr": 13.3, "Ni": 12.0, "Si": 13.1}}, "ground_state": {"method": "r²SCAN", "program": "our DFT code", "energy_above_hull_meV_per_atom": 45, "magnetic_order": "none"}, "run_times": {"this_property": ["Our DFT code, r²SCAN single point with Bader charges (14 atoms, 504 k-points): 75 s on 4 vCPUs (Intel Xeon)."]}}